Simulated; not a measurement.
{"formula": "Mg5Rh2Au", "space_group": "Pbam", "property": "electric field gradients and quadrupole couplings", "method": {"name": "r²SCAN", "program": "dft", "known_error": "These runs use's own PAW data, which differ from the ground state's."}, "notes": ["The gradients are for atoms at rest. Vzz is the tensor's principal value of largest size. A coupling is the size of eQVzz/h, for the isotope's tabulated quadrupole moment Q (Stone, IAEA, INDC(NDS)-0833, 2021). A site's number counts its element's sites in the structure's order.", "Spin–orbit coupling is left out, which can move the gradients at and beside Au. In our tests it moved some heavy elements' by next to nothing, and Bi's in Bi₂Se₃ by over half."], "caution": "Some of these results are doubtful; see the notes after them.", "structure": {"cell": {"a": 5.595, "b": 10.982, "c": 4.344}, "sites": [["Mg", "2a", 0, 0, 0], ["Mg", "4g", 0.1002, 0.2621, 0], ["Mg", "4h", 0.1847, 0.6111, 0.5], ["Rh", "4h", 0.1708, 0.8624, 0.5], ["Au", "2c", 0, 0.5, 0]], "relaxed_in": "r²SCAN", "starting_structure": "a calculated one from the Alexandria database"}, "values": {"sites": {"Mg1": {"Vzz_1e21_V_per_m2": 1.17, "asymmetry": 0.32, "isotope": "25Mg", "quadrupole_coupling_size_MHz": 5.64, "highest_NQR_line_MHz": 1.66}, "Mg2": {"Vzz_1e21_V_per_m2": 1.27, "asymmetry": 0.57, "isotope": "25Mg", "quadrupole_coupling_size_MHz": 6.11, "highest_NQR_line_MHz": 1.74}, "Mg3": {"Vzz_1e21_V_per_m2": 0.76, "asymmetry": 0.18, "isotope": "25Mg", "quadrupole_coupling_size_MHz": 3.64, "highest_NQR_line_MHz": 1.08}, "Rh": {"Vzz_1e21_V_per_m2": 1.27, "asymmetry": 0.45}, "Au": {"Vzz_1e21_V_per_m2": 8.44, "asymmetry": 0.65, "Vzz_axis": "at 48° to its shortest bond (to Mg)", "isotope": "197Au", "quadrupole_coupling_size_MHz": 112, "highest_NQR_line_MHz": 59.6}}}, "ground_state": {"method": "r²SCAN", "program": "dft", "energy_above_hull_meV_per_atom": 62, "magnetic_order": "none"}, "notes_on_the_results": {"notes": ["At Au, a coarser mesh of k-points changes the gradient by 5%.", "By Löwdin's projections in the DFT code, Au's d orbitals hold 9.82 electrons, and dxy + dx²−y² − (dxz + dyz)/2 − dz² is 0.00, with z along the axis of Vzz. These counts move charge from anions to cations, so they compare only between sites with like neighbours, and to about 0.03 electron. A positive imbalance makes Vzz more positive, but uneven p orbitals, which aren't counted, often outweigh it.", "The gradient at Au is less sure than the known error says. Those of linear gold(I) were 11 to 38% too small, and those of square-planar gold(III) up to 1.9 mm/s off, most of all where the measured one is near zero.", "At Mg1, Mg2, Mg3 and Rh, a coarser mesh of k-points may change the gradient by up to a quarter, or by 0.04 × 10²¹ V/m² where it is small."]}, "run_times": {"this_property": ["r²SCAN single point with electric field gradients (16 atoms, 704 k-points): 94 s on 4 vCPUs (Intel Xeon).", "r²SCAN single point with electric field gradients on a coarser k-mesh as a check (16 atoms, 360 k-points): 47 s on 4 vCPUs (Intel Xeon).", "r²SCAN single point (16 atoms, 360 k-points): 29 s on 16 vCPUs (Intel Xeon).", "Together these used 17 vCPU-minutes."]}}